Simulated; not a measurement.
{"formula": "Hf7ZrO16", "space_group": "I-4m2", "property": "band gap", "method": {"name": "HSE06, without phonons or spin–orbit coupling, but for the values that name the coupling", "program": "dft"}, "notes": ["Whether the gap is direct is left open, since the calculated cell is nearly 8 copies of a smaller one, whose bands it folds together.", "The change that spin–orbit coupling makes to the gap is from HSE06 made self-consistent with it."], "structure": {"cell": {"a": 7.16, "c": 10.412}, "sites": [["Hf", "2a", 0, 0, 0], ["Hf", "4f", 0, 0.5, 0.0005], ["Hf", "8h", 0.2501, 0.7501, 0.25], ["Zr", "2b", 0, 0, 0.5], ["O", "8i", 0.2484, 0, 0.152], ["O", "8i", 0.2504, 0, 0.9021], ["O", "8i", 0.2503, 0, 0.6521], ["O", "8i", 0.2515, 0, 0.4013]], "relaxed_in": "r²SCAN", "starting_structure": "an ordered model of a disordered alloy, made by putting other elements into a structure from the Materials Project or the Crystallography Open Database and relaxing it with the learned potential PET-OMat"}, "values": {"band_gap_eV": 6.23, "gap_type": null, "least_direct_gap_eV": null, "band_gap_with_spin_orbit_eV": 6.23}, "ground_state": {"method": "r²SCAN", "program": "dft", "energy_above_hull_meV_per_atom": 45, "band_gap_eV": 5.1, "band_gap_with_spin_orbit_eV": 5.1, "magnetic_order": "none"}, "notes_on_the_results": {"on_the_method": {"known_error": "In our tests on 19 crystals other than halides to which it gave over 6 eV, HSE06 missed the measured gap, mostly an edge of absorption, by 0.65 eV on average, and was usually too narrow."}}, "run_times": {"this_property": ["HSE06 single point with band energies (24 atoms, 3×3×3 k-mesh, bands at 7 k-points): 61 s on 16 vCPUs (AMD EPYC).", "HSE06 single point (24 atoms, 16 k-points): 14 s on 16 vCPUs (AMD EPYC).", "HSE06+SOC single point (24 atoms, 16 k-points): 1.9 min on 16 vCPUs (AMD EPYC).", "Together these used 51 vCPU-minutes."]}}